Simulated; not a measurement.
{"formula": "Ca4Mn3RuSi4", "space_group": "P-4m2", "property": "orbital make-up of the electronic states", "method": {"name": "r²SCAN, with Löwdin's projections of the states", "program": "our DFT code", "known_error": "In our tests on 61 crystals, our DFT code and VASP agreed within 0.05 eV on a centre and 1 point on a share nine times in ten, but another choice of orbitals often changes a share by 10 to 60% of itself, and typically moves a centre by 0.1 eV, or by 0.3 for an early metal's d and 0.7 for a metal's p."}, "notes": ["Our DFT code projects the states on free atoms' orbitals, made orthogonal by Löwdin's method, and our own script averages over energy, so counts and shares are approximate.", "A shell's centre is the mean energy of the middle 80% of its filled states, over all its element's atoms, and its marks are the means around their 10% and 90% points. Its count includes its share of the bonds, so a formally empty shell has one too.", "Energies are from the Fermi level, and states are counted down to −12 eV, or −17 for Si 3p. A shell may have gaps between its marks, so its centre is a mean and needn't be a level. Weight in a distant band can pull a mark far out, and the centre too.", "Densities of states are of both spins, and are converged to about 5%, except beside narrow peaks and in dips. Those at the Fermi level are averaged over about 0.1 eV, so beside a steep edge they take in its tail.", "The rest of the states lies in shells that aren't named, such as most elements' outer s, or in no orbital, as between the atoms. Most metals' empty p shells aren't projected on, so their neighbours' counts and shares take in part of that weight.", "The empty d shell of Ca is projected on for the shares, and not for the counts.", "The d shell of Ca is wide enough to take in part of the neighbours' states, so its weight at the Fermi level can be too high.", "The remaining notes are on the crystal's structure and ground state.", "r²SCAN can give a metal moments that are too large, or that the real one lacks, and can choose the wrong order."], "caution": "The crystal's structure or ground state is in some doubt; see the notes after the results.", "values": {"filled_shells": {"Mn 3d": {"electrons_per_atom": 5.6, "centre_eV": -3.19, "lower_mark_eV": -4.4, "upper_mark_eV": -1.2}, "Ru 4d": {"electrons_per_atom": 7.7, "centre_eV": -2.54, "lower_mark_eV": -4.7, "upper_mark_eV": -0.8}, "Si 3p": {"electrons_per_atom": 3.8, "centre_eV": -2.68, "lower_mark_eV": -4.5, "upper_mark_eV": -0.9}}, "states_at_the_fermi_level_per_eV_per_atom": 0.27, "mean_states_per_eV_per_atom_in_ranges_from_the_fermi_level": {"−1.5 to 0 eV": 0.52, "−0.3 to 0 eV": 0.35, "0 to 0.3 eV": 0.3, "0 to 1.5 eV": 0.75}, "shares_at_the_fermi_level_percent": {"Ca 3d": 27, "Si 3p": 21, "Mn 3d": 21, "Ru 4d": 19, "the rest": 12}, "states_at_the_fermi_level_per_eV_per_atom_of_its_element": {"Ca 3d": 0.21, "Mn 3d": 0.22, "Ru 4d": 0.62, "Si 3p": 0.17}}, "structure": {"cell": {"a": 4.151, "c": 14.062}, "sites": [["Ca", "2g", 0, 0.5, 0.1693], ["Ca", "2g", 0, 0.5, 0.6619], ["Mn", "1a", 0, 0, 0], ["Mn", "1b", 0.5, 0.5, 0], ["Mn", "1c", 0.5, 0.5, 0.5], ["Ru", "1d", 0, 0, 0.5], ["Si", "2g", 0, 0.5, 0.4068], ["Si", "2g", 0, 0.5, 0.8941]], "relaxed_in": "r²SCAN", "starting_structure": "a calculated one, made by putting other elements into a structure from the Materials Project or the Crystallography Open Database and relaxing it with the learned potential PET-OMat"}, "ground_state": {"method": "r²SCAN", "program": "our DFT code", "energy_above_hull_meV_per_atom": 34, "magnetic_order": "ferrimagnetic", "kind_of_order_is_decided_in_this_method": false}, "notes_on_the_results": {"notes": ["Within 1.5 eV of the Fermi level the density of states, per eV and atom and averaged over about 0.1 eV, is highest (1.07) at +0.85 eV. Within 1.5 eV of the Fermi level it is lowest (0.26) at +0.05 eV.", "The remaining notes are on the crystal's structure and ground state.", "The magnetic order is undecided, since the lowest states are too close to rank with confidence."]}, "run_times": {"this_property": ["Our DFT code, r²SCAN single point with density of states, 2 runs (12 atoms, 243 k-points, 1,280-point k-mesh for the density of states, spin-polarised): 74 to 77 s each on 16 vCPUs (AMD EPYC).", "Of these, the runs added for the analysis of the shells (methods run: r²SCAN) used 21 vCPU-minutes.", "Of these, the runs added for the analysis of the Fermi level (methods run: r²SCAN) used 20 vCPU-minutes.", "A calculation may also rest on runs that weren't added for it."]}}